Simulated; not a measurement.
{"formula": "CrAsO4", "space_group": "Pnma", "property": "phonon spectrum", "method": {"name": "harmonic phonons by finite displacements in r²SCAN+U", "program": "The DFT code for the forces and phonopy 4.13 for the interpolation, with our own scripts for the force constants and sums", "known_error": "In our tests of r²SCAN on magnetic insulators, mostly with a U, the highest optical frequency at Γ, without any longitudinal shift, was typically 1% from the measured one and at worst 35% (17 crystals), and the entropy, which lacks the spins' part, up to 22% too low (4)."}, "notes": ["The force constants are from frozen waves at 8 distinct wavevectors, on a superlattice that is at least 9 Å across.", "The LO–TO splitting is from Born charges and ε∞ found by perturbation theory with PBEsol+U, on the crystal as relaxed in PBEsol+U, with a U of 2.8 eV on Cr, so the longitudinal modes and the highest frequency are less sure than the rest.", "The optical frequencies at Γ are without the shift of the longitudinal modes.", "On a superlattice under 10 Å across the displacements may be off by 5% or more, since it has few of the long waves on which they rest.", "The sums over the modes are given whether or not the crystal survives to each temperature, and leave out anharmonicity, thermal expansion and the spins' part.", "An instability between the calculated wavevectors could be missed, as could a weak one to a uniform strain.", "The Debye temperature is that of a Debye spectrum with the same mean frequency, and can lie far from the usual one, which rests on the sound waves.", "The dispersion's lines are in the reciprocal axes of the conventional cell, and run from Γ up to the wave that doubles the primitive cell. A point with * is interpolated, which is least sure for the lowest branches, and can make a real mode imaginary. At ζ = 0 the longitudinal modes have their shift for that direction. On a superlattice under 10 Å across, a low mode with * can be off by half or more, as one was in our test of HfVGe.", "Wavevectors q are in the reciprocal axes of the conventional cell.", "The remaining notes are on the crystal's structure and ground state.", "A real form can lie above another if it is made at high pressure or temperature. DFT can also misrank two forms, as r²SCAN puts rutile above anatase, and hcp Co above bcc.", "In our tests on oxides, the gap in r²SCAN with a U missed measured ones by 0.5 eV on average, and was about as often too wide as too narrow.", "r²SCAN+U can choose the wrong magnetic order, or give one to a crystal that really has none."], "caution": "The crystal's structure or ground state is in some doubt; see the notes after the results.", "structure": {"cell": {"a": 8.991, "b": 6.28, "c": 4.778}, "sites": [["Cr", "4a", 0, 0, 0], ["As", "4c", 0.1807, 0.25, 0.4775], ["O", "4c", 0.1144, 0.25, 0.8162], ["O", "4c", 0.3707, 0.25, 0.4125], ["O", "8d", 0.1253, 0.0246, 0.3267]], "relaxed_in": "r²SCAN+U (U = 1 eV on Cr)", "starting_structure": "a calculated one from the Materials Project"}, "values": {"has_imaginary_modes": false, "highest_frequency_cm-1": 936, "optical_frequencies_at_gamma_cm-1": [57, 119, 148, 155, 160, 162, 176, 200, 206, 211, 220, 230, 230, 234, 239, 241, 262, 268, 270, 270, 270, 286, 292, 294, 297, 333, 345, 349, 353, 363, 364, 386, 388, 396, 415, 417, 418, 424, 441, 443, 450, 457, 457, 482, 484, 491, 499, 501, 516, 548, 553, 593, 604, 712, 729, 731, 737, 744, 750, 775, 831, 866, 867, 884, 885, 885, 912, 913, 917], "highest_longitudinal_frequency_at_gamma_cm-1": 936, "frequencies_at_zone_boundary_cm-1": {"q = (1/2, 0, 0)": [45, 45, 79, 79, 135, 135, 152, 152, 169, 169, 205, 205, 213, 213, 214, 214, 230, 230, 256, 256, 257, 257, 278, 278, 292, 292, 320, 320, 339, 339, 350, 350, 377, 377, 387, 387, 405, 405, 407, 407, 439, 439, 448, 448, 459, 459, 482, 482, 502, 502, 520, 520, 544, 544, 599, 599, 726, 726, 743, 743, 761, 761, 825, 825, 866, 866, 885, 885, 914, 914, 915, 915], "q = (1/2, 0, 1/2)": [100, 100, 120, 120, 164, 164, 169, 169, 170, 170, 197, 197, 208, 208, 218, 218, 223, 223, 231, 231, 243, 243, 282, 282, 282, 282, 295, 295, 330, 330, 333, 333, 356, 356, 388, 388, 396, 396, 418, 418, 420, 420, 462, 462, 481, 481, 488, 488, 507, 507, 521, 521, 569, 569, 596, 596, 720, 720, 732, 732, 761, 761, 816, 816, 866, 866, 880, 880, 911, 911, 929, 929], "q = (1/2, 1/2, 0)": [110, 110, 110, 110, 123, 123, 123, 123, 164, 164, 164, 164, 233, 233, 233, 233, 245, 245, 245, 245, 282, 282, 282, 282, 308, 308, 308, 308, 327, 327, 327, 327, 370, 370, 370, 370, 407, 407, 407, 407, 435, 435, 435, 435, 470, 470, 470, 470, 504, 504, 504, 504, 598, 598, 598, 598, 731, 731, 731, 731, 773, 773, 773, 773, 876, 876, 876, 876, 920, 920, 920, 920], "q = (0, 1/2, 0)": [111, 111, 112, 112, 124, 124, 137, 137, 141, 141, 194, 194, 214, 214, 232, 232, 235, 235, 246, 246, 279, 279, 286, 286, 297, 297, 312, 312, 333, 333, 345, 345, 362, 362, 370, 370, 407, 407, 410, 410, 432, 432, 438, 438, 457, 457, 469, 469, 501, 501, 526, 526, 579, 579, 623, 623, 720, 720, 731, 731, 759, 759, 786, 786, 870, 870, 884, 884, 919, 919, 922, 922], "q = (0, 1/2, 1/2)": [117, 117, 122, 122, 168, 168, 168, 168, 175, 175, 181, 181, 212, 212, 213, 213, 221, 221, 230, 230, 246, 246, 278, 278, 292, 292, 317, 317, 328, 328, 345, 345, 350, 350, 381, 381, 398, 398, 412, 412, 423, 423, 431, 431, 463, 463, 489, 489, 508, 508, 528, 528, 580, 580, 600, 600, 720, 720, 734, 734, 784, 784, 786, 786, 865, 865, 877, 877, 909, 909, 931, 931], "q = (0, 0, 1/2)": [119, 119, 125, 125, 159, 159, 170, 170, 173, 173, 184, 184, 192, 192, 213, 213, 228, 228, 240, 240, 252, 252, 265, 265, 293, 293, 297, 297, 318, 318, 335, 335, 358, 358, 386, 386, 403, 403, 421, 421, 421, 421, 456, 456, 480, 480, 483, 483, 522, 522, 527, 527, 556, 556, 599, 599, 717, 717, 738, 738, 757, 757, 818, 818, 866, 866, 877, 877, 911, 911, 931, 931], "q = (1/2, 1/2, 1/2)": [130, 130, 130, 130, 141, 141, 141, 141, 179, 179, 179, 179, 220, 220, 220, 220, 237, 237, 237, 237, 267, 267, 267, 267, 298, 298, 298, 298, 319, 319, 319, 319, 374, 374, 374, 374, 414, 414, 414, 414, 422, 422, 422, 422, 473, 473, 473, 473, 526, 526, 526, 526, 586, 586, 586, 586, 726, 726, 726, 726, 787, 787, 787, 787, 870, 870, 870, 870, 921, 921, 921, 921]}, "dispersion_cm-1": {"(ζ, 0, 0)": {"ζ = 0": [0, 0, 0, 60, 119, 148, 155, 160, 162, 176, 200, 206, 211, 220, 230, 230, 234, 239, 241, 268, 269, 270, 270, 278, 285, 292, 297, 298, 333, 349, 353, 362, 364, 376, 386, 390, 396, 415, 417, 418, 424, 441, 443, 450, 457, 457, 482, 484, 491, 499, 516, 522, 548, 553, 593, 604, 729, 731, 737, 738, 750, 775, 807, 831, 865, 867, 884, 885, 908, 912, 913, 917], "ζ = 1/4*": [25, 42, 56, 70, 107, 146, 158, 159, 173, 180, 194, 208, 209, 213, 219, 225, 230, 232, 246, 262, 264, 269, 269, 289, 289, 293, 302, 310, 334, 346, 349, 360, 369, 379, 386, 389, 395, 408, 412, 418, 428, 443, 444, 451, 457, 459, 479, 487, 492, 503, 517, 521, 546, 549, 595, 602, 727, 728, 740, 743, 752, 770, 815, 830, 866, 866, 884, 885, 911, 913, 914, 916], "ζ = 1/2": [45, 45, 79, 79, 135, 135, 152, 152, 169, 169, 205, 205, 213, 213, 214, 214, 230, 230, 256, 256, 257, 257, 278, 278, 292, 292, 320, 320, 339, 339, 350, 350, 377, 377, 387, 387, 405, 405, 407, 407, 439, 439, 448, 448, 459, 459, 482, 482, 502, 502, 520, 520, 544, 544, 599, 599, 726, 726, 743, 743, 761, 761, 825, 825, 866, 866, 885, 885, 914, 914, 915, 915]}, "(0, ζ, 0)": {"ζ = 0": [0, 0, 0, 57, 119, 148, 155, 160, 162, 176, 200, 206, 211, 226, 230, 230, 236, 239, 241, 262, 268, 269, 270, 270, 285, 292, 294, 297, 333, 345, 349, 353, 363, 364, 386, 388, 396, 415, 417, 418, 424, 443, 450, 457, 457, 457, 482, 491, 496, 499, 501, 516, 548, 593, 604, 632, 712, 729, 731, 737, 744, 750, 775, 831, 865, 884, 885, 885, 912, 913, 915, 917], "ζ = 1/4*": [58, 59, 78, 83, 128, 141, 146, 155, 164, 177, 182, 183, 213, 223, 224, 229, 237, 250, 255, 256, 258, 266, 270, 285, 290, 301, 307, 313, 325, 342, 342, 354, 360, 365, 374, 380, 396, 410, 418, 421, 431, 434, 440, 447, 452, 462, 476, 477, 498, 502, 511, 526, 558, 597, 605, 631, 714, 727, 730, 735, 748, 760, 770, 817, 866, 878, 884, 885, 916, 916, 918, 920], "ζ = 1/2": [111, 111, 112, 112, 124, 124, 137, 137, 141, 141, 194, 194, 214, 214, 232, 232, 235, 235, 246, 246, 279, 279, 286, 286, 297, 297, 312, 312, 333, 333, 345, 345, 362, 362, 370, 370, 407, 407, 410, 410, 432, 432, 438, 438, 457, 457, 469, 469, 501, 501, 526, 526, 579, 579, 623, 623, 720, 720, 731, 731, 759, 759, 786, 786, 870, 870, 884, 884, 919, 919, 922, 922]}, "(0, 0, ζ)": {"ζ = 0": [0, 0, 0, 57, 119, 148, 155, 160, 162, 179, 200, 206, 211, 220, 230, 230, 234, 241, 242, 262, 268, 270, 270, 270, 285, 292, 294, 297, 345, 346, 353, 357, 363, 364, 388, 392, 396, 415, 417, 418, 424, 441, 443, 457, 457, 462, 482, 484, 491, 499, 501, 548, 553, 562, 593, 604, 712, 729, 731, 744, 748, 775, 795, 831, 865, 867, 885, 885, 912, 913, 917, 936], "ζ = 1/4*": [53, 72, 100, 126, 136, 146, 150, 166, 180, 180, 195, 202, 208, 209, 213, 220, 227, 231, 244, 249, 253, 262, 266, 282, 291, 293, 293, 303, 318, 332, 341, 347, 360, 361, 379, 394, 396, 397, 411, 426, 434, 439, 453, 457, 468, 469, 470, 494, 504, 510, 517, 552, 552, 568, 572, 611, 713, 723, 738, 747, 747, 760, 809, 826, 865, 866, 876, 883, 912, 914, 923, 935], "ζ = 1/2": [119, 119, 125, 125, 159, 159, 170, 170, 173, 173, 184, 184, 192, 192, 213, 213, 228, 228, 240, 240, 252, 252, 265, 265, 293, 293, 297, 297, 318, 318, 335, 335, 358, 358, 386, 386, 403, 403, 421, 421, 421, 421, 456, 456, 480, 480, 483, 483, 522, 522, 527, 527, 556, 556, 599, 599, 717, 717, 738, 738, 757, 757, 818, 818, 866, 866, 877, 877, 911, 911, 931, 931]}}, "density_of_states": {"bin_width_cm-1": 50, "percent_of_modes": [0, 2, 6, 8, 10, 9, 8, 7, 9, 7, 5, 4, 1, 0, 6, 4, 2, 6, 6]}, "mean_frequency_cm-1": 438, "mean_frequency_by_element_cm-1": {"Cr": 310, "As": 329, "O": 497}, "debye_temperature_of_the_mean_frequency_K": 840, "widest_gap_cm-1": 80, "branch_groups": [{"branches": 56, "range_cm-1": [0, 632], "kinetic_energy_percent": {"O": 61, "Cr": 21, "As": 18}}, {"branches": 8, "range_cm-1": [712, 831], "kinetic_energy_percent": {"O": 87, "As": 12}}, {"branches": 4, "range_cm-1": [865, 885], "kinetic_energy_percent": {"O": 90}}, {"branches": 4, "range_cm-1": [906, 936], "kinetic_energy_percent": {"O": 86, "As": 14}}], "zero_point_energy_meV_per_atom": 81.4, "vibrational_free_energy_meV_per_atom": {"50 K": 81, "100 K": 81, "200 K": 74, "298 K": 62, "600 K": -10, "1000 K": -159}, "vibrational_entropy_J_per_K_mol_atoms": {"50 K": 0.6, "100 K": 2.9, "200 K": 9.3, "298 K": 15.4, "600 K": 29.5, "1000 K": 41.3}, "isochoric_heat_capacity_J_per_K_mol_atoms": {"50 K": 1.6, "100 K": 5.8, "200 K": 13.0, "298 K": 17.3, "600 K": 22.3, "1000 K": 23.9}, "isochoric_specific_heat_at_298_K_J_per_g_K": 0.542, "mean_on_site_force_constant_N_per_m": {"Cr": 354, "As": 741, "O": 289}, "rms_displacement_along_one_axis_at_298_K_Å": {"Cr": 0.061, "As": 0.06, "O": 0.078}, "rms_displacement_along_one_axis_at_0_K_Å": {"Cr": 0.037, "As": 0.033, "O": 0.054}, "rms_displacement_by_axis_at_298_K_Å": {"Cr": {"a": 0.06, "b": 0.057, "c": 0.065}, "As": {"a": 0.057, "b": 0.063, "c": 0.059}, "O": {"a": 0.081, "b": 0.073, "c": 0.08}}}, "measured": ["Measured on CrAsO4 (phase not stated): heat capacity 119.1 J/(mol K) (298.15 K).", "Measured on CrAsO4 (phase not stated): heat capacity 119.1 J/(mol K), or 19.85 J/(K·mol of atoms) (298.15 K)."], "ground_state": {"method": "r²SCAN+U", "program": "dft", "energy_above_hull_meV_per_atom": 19, "magnetic_order": "ferromagnetic", "kind_of_order_is_decided_in_this_method": false}, "notes_on_the_results": {"notes": ["The zone's boundary is listed only where a wave doubles the cell. The softest mode there has 37% of its kinetic energy on As, 35% on O and 28% on Cr, and moves the atoms mostly along c.", "The forces are those of its calculated ferromagnetic order at 0 K.", "The remaining notes are on the crystal's structure and ground state.", "The crystal lies 19 meV per atom above another structure of this formula, one from our own calculations in space group Pbcn.", "The magnetic order is undecided, since the lowest states are too close to rank with confidence.", "The gap depends on the order: in r²SCAN+U and on the same k-points, another state, with opposed spins and no net moment, has a gap that is 0.28 eV wider."]}, "run_times": {"this_property": ["r²SCAN+U single point, 97 runs (spin-polarised): from 20 s (24 atoms, 96 k-points) to 3.4 min (48 atoms, 48 k-points) on 16 vCPUs, summing to 2.1 h.", "PBEsol+U single point (24 atoms, 36 k-points, spin-polarised): 13 s on 4 vCPUs (AMD EPYC).", "PBEsol+U single point (24 atoms, 140 k-points, spin-polarised): 12 s on 16 vCPUs (AMD EPYC).", "PBEsol+U relaxation (24 atoms, 36 k-points, spin-polarised, 6 steps): 9 s on 16 vCPUs (AMD EPYC).", "PBEsol+U single point with band energies, 3 runs (24 atoms, 140 k-points, spin-polarised): from 10 s (bands at 24 k-points) to 28 s (bands at 80 k-points) on 16 vCPUs (AMD EPYC), summing to 48 s.", "PBEsol+U DFPT permittivity and Born charges with their ground state (24 atoms, 48 k-points, 192-point k-mesh for the field's response in a reduced basis, spin-polarised): 4.2 min on 16 vCPUs (AMD EPYC).", "phonopy, phonon spectrum and thermal properties from given force constants (24 atoms): 12 s on 4 vCPUs (Intel Xeon).", "phonopy, phonon density of states from given force constants (24 atoms): 3 s on 4 vCPUs (Intel Xeon).", "phonopy, phonon dispersion from given force constants (24 atoms): 2 s on 4 vCPUs (Intel Xeon).", "Together these used 34 vCPU-hours."]}}